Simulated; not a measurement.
{"formula": "FePd2Te2", "space_group": "Ibam", "property": "magnetocrystalline anisotropy and orbital moments", "method": {"name": "r²SCAN with spin–orbit coupling, in the projected form, by second variation, summed by tetrahedra", "program": "dft", "known_error": "On 20 ferromagnetic metals in our tests, given their measured structures and orders, it had the measured easy direction for 16 and the anisotropy constant within a factor of two for 10, but another order can reverse its sign. r²SCAN has no unique form for spins that can tilt. On 60 random magnets with small cells, in the DFT code but with smearing, older PAW data and coarser k-meshes, the spin–orbit part in its multicollinear form, which we trust less, differed from the projected form's by a median of 21%, and had the other sign for 6. In the projected form, second variation came within 10% of self-consistent runs for 56 of the 58 of those that had both."}, "notes": ["These values belong to the calculated collinear order, which may well not be the real one, and another order would have others.", "The anisotropy field is 2K/M, the magnetic hardness is √(K/μ₀M²), and the bound on the energy product is for a coercivity as large as that field.", "The anisotropy is for 0 K, and includes the dipolar energy. We haven't tested the orbital moments against measurements.", "The remaining notes are on the crystal's structure and ground state.", "r²SCAN can give a metal moments that are too large, or that the real one lacks, and can choose the wrong order.", "r²SCAN puts the magnetic metals Cr, Fe and Co too low in energy beside many of their compounds, so this crystal's energy above the hull may be too high."], "caution": "The crystal's structure or ground state is in some doubt; see the notes after the results.", "structure": {"cell": {"a": 6.198, "b": 14.793, "c": 4.801}, "sites": [["Fe", "4a", 0, 0, 0.25], ["Pd", "8j", 0.1367, 0.4249, 0], ["Te", "8j", 0.2288, 0.1344, 0]], "relaxed_in": "r²SCAN", "starting_structure": "a calculated one from the Open Quantum Materials Database"}, "values": {"anisotropy_constant_MJ_per_m3": 0.27, "anisotropy_energy_meV_per_magnetic_atom": 0.19, "easy_axis": "a", "hard_axis": "b", "direction_is_clear_of_the_k_point_error": true, "anisotropy_field_T": 2.2, "magnetic_hardness_parameter": 1.91, "bound_on_the_energy_product_kJ_per_m3": 18, "spin_magnetisation_T": 0.3, "orbital_moments_μB": {"spins along a": {"Fe": 0.087, "Te": 0.007}, "spins along c": {"Fe": 0.063, "Te": 0.02}}}, "ground_state": {"method": "r²SCAN", "program": "dft", "energy_above_hull_meV_per_atom": 75, "magnetic_order": "ferromagnetic"}, "notes_on_the_results": {"notes": ["Spin–orbit coupling is added to the collinear state by second variation. In r²SCAN the spin moments within atomic spheres are Fe 2.95, Te −0.04 μB.", "The easiest direction is a. Spins along c cost 0.186 meV per magnetic atom more, and along b, the hardest, 0.719. The barrier between the first two is K = 0.271 MJ/m³, to within about 0.100 from the k-points and how they are summed.", "In meV per magnetic atom, the energy along c less that along a is made of +0.262 from spin–orbit coupling in second variation with smearing, +0.025 from removing the smearing and −0.100 from the dipolar fields between the atoms (without a sample's shape). Half the change in each element's spin–orbit energy is Fe +0.504, Pd +0.257, Te −0.408. That splits what two elements cause together equally between them, and would add up to the first part if second order were exact.", "Orbital moments are means over a site's atoms, projected on orthogonalised (Löwdin) atomic orbitals, in second variation, and positive where parallel to the atom's spin.", "The dipolar part is summed over the spin density of the run without spin–orbit coupling. It leaves out each atom's field on itself, taking an atom to be all the points that lie nearest to it. With touching spheres as the atoms, it would be −0.097 meV per magnetic atom, in place of −0.100.", "In its projected form, r²SCAN sees the spin density only along the direction that is being tested, so a tilt of the spins away from that direction has no exchange field.", "The finest k-mesh has 1,944 points. The directions' energies are summed on it by tetrahedra, which have no smearing but converge more slowly with the k-mesh. The density, the spin and orbital moments and the elements' shares have a Gaussian smearing of 0.1 eV. The PAW data and the cutoff, of 561 eV, are the defaults of the DFT code.", "The remaining notes are on the crystal's structure and ground state.", "The crystal's relaxation moved far from the starting structure."]}, "run_times": {"this_property": ["r²SCAN single point (10 atoms, 243 k-points, spin-polarised): 48 s on 8 vCPUs (Intel Xeon).", "NumPy and SciPy, dipolar sum over the spin density: 8 s on 8 vCPUs (Intel Xeon).", "r²SCAN single point with force-theorem magnetic anisotropy, continued from the converged state (10 atoms, 243 k-points, 1,944-point k-mesh for the non-self-consistent bands, spin-polarised): 7.5 min on 8 vCPUs (Intel Xeon).", "Together these used 67 vCPU-minutes."]}}